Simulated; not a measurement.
{"formula": "K2IrCl5·H2O", "space_group": "Pnma", "property": "spin–orbit splittings at the band edges", "method": {"name": "r²SCAN with spin–orbit coupling", "program": "dft", "known_error": "In our tests on 11 semiconductors with no atom heavier than tellurium, r²SCAN's split-off energies were typically 5% under the measured ones (in Carrier and Wei, arXiv:cond-mat/0403409), while its gaps are usually too narrow, and its spin splittings have had only one test against measurement (Sakano et al., arXiv:1205.3005)."}, "notes": ["The bands, and so the gap, were made self-consistent with spin–orbit coupling, with no atom moved.", "The crystal has an inversion, which with time reversal keeps every level twofold, so no band's spins are split.", "The remaining notes are on the crystal's structure and ground state.", "In our tests on compounds of Rh, Ir, Pd, Pt or Au with oxygen or a halogen, the gap in r²SCAN was typically 30 to 50% narrower than HSE06's, which may itself be too wide.", "With spin–orbit coupling a gap in r²SCAN is usually too narrow, so it needn't be nearer the real one than the gap without."], "caution": "The crystal's structure or ground state is in some doubt; see the notes after the results.", "structure": {"cell": {"a": 13.592, "b": 9.084, "c": 7.57}, "sites": [["K", "8d", 0.1546, 0.0019, 0.1203], ["Ir", "4c", 0.3966, 0.25, 0.1971], ["O", "4c", 0.028, 0.25, 0.4439], ["H", "8d", 0.0383, 0.1634, 0.5191], ["Cl", "4c", 0.2529, 0.25, 0.3647], ["Cl", "4c", 0.3055, 0.25, 0.9304], ["Cl", "4c", 0.4908, 0.25, 0.4589], ["Cl", "8d", 0.101, 0.0094, 0.6998]], "relaxed_in": "r²SCAN", "starting_structure": "a calculated one from the Materials Project"}, "values": {"r²SCAN_gap_without_the_coupling_eV": 2.2, "r²SCAN_gap_with_the_coupling_eV": 2.01, "valence_top_at": "Γ", "conduction_bottom_at": "Γ", "valence_spin_splitting_meV": 0, "valence_spin_splitting_coefficient_α_eV_Å": 0, "conduction_spin_splitting_meV": 0, "conduction_spin_splitting_coefficient_α_eV_Å": 0}, "ground_state": {"method": "r²SCAN", "program": "dft", "energy_above_hull_meV_per_atom": 0, "magnetic_order": "none"}, "notes_on_the_results": {"notes": ["Without the coupling, neither edge is a threefold level that lies clear of the other bands, so no split-off energy is given.", "The remaining notes are on the crystal's structure and ground state.", "The ground state's band edges weren't searched for again with spin–orbit coupling, so its gap with that may be too wide."]}, "run_times": {"this_property": ["r²SCAN+SOC single point with band energies (44 atoms, 12 k-points, with a search for the band edges over many further k-points): 39 s on 16 vCPUs (AMD EPYC)."]}}